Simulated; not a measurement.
{"formula": "SrCrNpO6", "space_group": "P-31c", "property": "relaxed structure and formation energy", "method": {"name": "r²SCAN", "program": "dft", "known_error": "On compounds of Pa to Cm in our tests, with or without rVV10, it missed over 50 measured formation enthalpies by 0.07 to 0.08 eV per atom and 147 volumes by 2.2% on average."}, "notes": ["A learned potential took the relaxation's first steps, and DFT finished it. No distortion of lower symmetry was looked for, except any that an order of spins or orbitals brings, so the crystal may be unstable against one.", "The values with spin–orbit coupling rest on a further run, with no atom moved and the spins started along c. All the others leave it out. With Pa to Cm we haven't tested the coupling's effect on the formation energy against measurement, and it can differ much between functionals and between programs.", "The hull is built from a list of measured and predicted phases of these elements, in the same method. Most of those were relaxed by a learned potential and then loosely by DFT, which in a few left the potential's cell as it was.", "In our tests the cohesive energies of 22 transition metals missed by 0.4 eV per atom on average, and a compound carries its elements' errors in proportion.", "In our tests the cohesive energies of Th to Cm missed by up to 1 eV per atom.", "Our list of phases has no other structure of this formula, so none was compared.", "A partly filled 5f shell has several states in r²SCAN, and a calculation can end in one that is up to 0.1 eV per atom above the lowest, with another gap and another ranking of the magnetic orders.", "The moments on neptunium are the spins alone, without the orbital moment, which opposes the spin and is usually as large or larger. The real moments on neptunium, and their order, may be quite different, or they may vanish.", "Neptunium has no stable isotope, so this crystal is radioactive.", "r²SCAN can choose the wrong magnetic order, or give one to a crystal that really has none."], "caution": "Some of these results are doubtful; see the notes after them.", "structure": {"cell": {"a": 5.313, "c": 10.663}, "sites": [["Sr", "2b", 0, 0, 0], ["Cr", "2c", "1/3", "2/3", 0.25], ["Np", "2d", "2/3", "1/3", 0.25], ["O", "12i", 0.0199, 0.3812, 0.1491]], "relaxed_in": "r²SCAN", "before_relaxation": {"source": "a calculated one from the Alexandria database", "space_group": "P-31c", "cell": {"a": 5.388, "c": 10.782}, "sites": [["Sr", "2b", 0, 0, 0], ["Cr", "2c", "1/3", "2/3", 0.25], ["Np", "2d", "2/3", "1/3", 0.25], ["O", "12i", 0.0008, 0.3698, 0.1486]]}}, "values": {"formation_energy_eV_per_atom": -2.84, "energy_above_hull_meV_per_atom": 91, "cohesive_energy_eV_per_atom": 5.81, "band_gap_eV": 0.55, "gap_is_direct": false, "least_direct_gap_eV": 0.82, "density_g_per_cm3": 6.02, "volume_Å3_per_atom": 14.48, "magnetic_order": "ferromagnetic", "kind_of_order_is_decided_in_this_method": false, "net_moment_μB_per_formula_unit": 3.0, "formation_energy_with_spin_orbit_eV_per_atom": -2.872, "band_gap_with_spin_orbit_eV": 0.55, "dimensions_of_bonding": 3, "is_polar": false, "nearest_neighbours_Å": {"Cr–O": 1.92, "Np–O": 2.07, "Sr–O": 2.54}, "neighbours": {"Sr": "6 O at 2.54 Å [SrO₆ octahedron, angles 85 to 95°]", "Cr": "6 O at 1.92 Å [CrO₆ octahedron, angles 83 to 94°]", "Np": "6 O at 2.07 Å [NpO₆ octahedron, angles 76 to 95°]", "O": "1 Cr at 1.92 Å, 1 Np at 2.07 Å and 1 Sr at 2.54 Å"}, "shortest_distances_of_other_pairs_Å": {"Cr–Np": 3.07}, "lowest_mixture_of_other_formulas": [{"formula": "SrCrO4", "space_group": "P2_1/c", "share_of_atoms": 0.667, "formation_energy_eV_per_atom": -2.553, "structure_is_from": "the Materials Project"}, {"formula": "NpO2", "space_group": "Fm-3m", "share_of_atoms": 0.333, "formation_energy_eV_per_atom": -3.689, "structure_is_from": "the Materials Project"}], "energy_above_that_mixture_meV_per_atom": 91}, "notes_on_the_results": {"notes": ["Through its 6 O, Sr shares corners with 6 Cr and 6 Np. Through its 6 O, Cr shares edges with 3 Np, and corners with 6 Sr. Through its 6 O, Np shares edges with 3 Cr, and corners with 6 Sr.", "The formation energy is relative to fcc Sr (ferromagnetic in r²SCAN, unlike the real metal; the moments lower that metal by about 8 meV per Sr atom), antiferromagnetic bcc Cr, α-Np and O₂ molecules.", "The magnetic order is undecided, since the lowest states are too close to rank with confidence.", "The gap depends on the order: in r²SCAN and on the same k-points, another state, with opposed spins and no net moment, has a gap that is 0.12 eV wider.", "A distortion to a lower symmetry strains the crystal by up to 2.5% and shifts atoms by up to 0.10 Å, which is averaged out in the structure that is given. Before that averaging, Cr has 6 O (2 at 1.81, 2 at 1.98 and 2 at 1.99 Å); Np has 6 O (2 at 2.01, 2 at 2.02 and 2 at 2.17 Å).", "The band gap is indirect, from Γ to M. Both edges of the gap belong to the majority spin. The least direct gap within one spin lies at a point near k = (0.55, −0.11, 0.46). r²SCAN puts the filled 5f levels of neptunium too high and the empty ones too low, so the real gap may be much wider than r²SCAN's, as it was by 1.5 to 2 eV in our tests of three dioxides. Here k is in the reciprocal axes of the conventional cell."]}, "run_times": {"relaxation_and_ground_state": ["The learned potential PET-OMat, first guess at the structure, which DFT may not use (18 atoms): 11 s on 4 vCPUs (AMD EPYC).", "r²SCAN single point, 7 runs (18 atoms): from 24 s (150 k-points, light settings) to 2.2 min (108 k-points, spin-polarised, light settings) on 4 vCPUs (Intel Xeon), summing to 8.3 min.", "r²SCAN single point, 63 runs (spin-polarised): from 13 s (18 atoms, 96 k-points, light settings) to 7.9 min (36 atoms, 96 k-points, light settings) on 16 vCPUs, summing to 91 min.", "r²SCAN single point, 2 runs (36 atoms, 96 k-points, spin-polarised, light settings): 7.5 to 9.7 min each on 32 vCPUs (Intel Xeon).", "r²SCAN relaxation, 5 runs (spin-polarised): from 85 s (18 atoms, 196 k-points, 9 steps) to 7.9 min (36 atoms, 40 k-points, 10 steps) on 16 vCPUs, summing to 23 min.", "r²SCAN single point with band energies, 3 runs (18 atoms, spin-polarised): from 15 s (50 k-points, bands at 18 k-points) to 98 s (147 k-points, bands at 153 k-points) on 16 vCPUs, summing to 2.8 min.", "r²SCAN+SOC single point with band energies (18 atoms, 50 k-points, bands at 18 k-points): 3.2 min on 16 vCPUs (Intel Xeon).", "Together these used 42 vCPU-hours."]}}